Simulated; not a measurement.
{"formula": "C16H12CdN10S2", "space_group": "P-1", "property": "relaxed structure and formation energy", "method": {"name": "r²SCAN+rVV10", "program": "dft", "known_error": "On molecular and organic crystals with hydrogen in our tests, none with a Hubbard U, it put 14 formation energies 0.1 eV per atom below their measured enthalpies, and made volumes 5% too small, on average. Its competing phases and elements may have used one too. Put on one zero, their energies agreed within 0.13 meV per atom in nine of ten, but about one magnetic run in fifty ended in another state."}, "notes": ["The hull is built from a list of measured and predicted phases of these elements, in the same method. Most of those were relaxed by a learned potential and then loosely by DFT, which in a few left the potential's cell as it was.", "The formation energy leaves out zero-point energy, which matters with so much hydrogen.", "An organic compound can lie far above the hull and still keep, since its bonds change only over high barriers.", "The groups are judged by their atoms' distances, and leave out bonds to metals.", "A label such as C1 counts that element's sites, in the structure's order.", "The formation energy is relative to hcp Cd, graphite, N₂ molecules, H₂ molecules and orthorhombic S₈.", "Our list of phases has no other structure of this formula, so none was compared.", "The gap in r²SCAN+rVV10 is typically 20 to 30% too narrow, by our tests."], "values": {"formation_energy_eV_per_atom": 0.054, "energy_above_hull_meV_per_atom": 259, "cohesive_energy_eV_per_atom": 4.99, "band_gap_eV": 3.28, "gap_is_direct": false, "least_direct_gap_eV": 3.31, "density_g_per_cm3": 1.85, "volume_Å3_per_atom": 11.38, "magnetic_order": "none", "covalent_groups_of_non_metals_per_formula_unit": {"C7H6N4": 2, "CNS": 2}, "dimensions_of_bonding": 1, "is_polar": false, "nearest_neighbours_Å": {"C–H": 1.08, "C–N": 1.17, "C–S": 1.63, "Cd–N": 2.26}, "neighbours": {"Cd": "4 N (2 at 2.26 and 2 at 2.37 Å) and 2 S at 2.75 Å [CdN₄S₂ octahedron, angles 85 to 95°]", "C1": "2 N at 1.32 and 1.42 Å and 1 C at 1.39 Å", "C2 and C6": "1 H at 1.08 Å and 2 N at 1.31 to 1.37 Å (N–C–N 110°)", "C3, C4 and C5": "1 H at 1.08 Å and 2 C at 1.38 to 1.39 Å (C–C–C 117 to 119°)", "C7": "1 H at 1.09 Å, 1 N at 1.34 Å and 1 C at 1.39 Å (N–C–C 123°)", "C8": "1 N at 1.17 Å and 1 S at 1.63 Å (N–C–S 177°)", "N1": "1 C at 1.31 Å, 1 N at 1.38 Å (C–N–N 108°) and 1 Cd at 2.37 Å", "N2": "3 C (1 at 1.36, 1 at 1.37 and 1 at 1.42 Å)", "N3": "2 C at 1.32 and 1.34 Å (117° apart)", "N4": "1 C at 1.31 Å and 1 N at 1.38 Å (C–N–N 107°)", "N5": "1 C at 1.17 Å and 1 Cd at 2.26 Å (C–N–Cd 156°)", "H1, H2, H3, H4, H5 and H6": "1 C at 1.08 to 1.09 Å", "S": "1 C at 1.63 Å and 1 Cd at 2.75 Å (C–S–Cd 95°)"}, "lowest_mixture_of_other_formulas": [{"formula": "C3H6N6", "space_group": "P2_1/c", "share_of_atoms": 0.569, "formation_energy_eV_per_atom": -0.23}, {"formula": "C", "share_of_atoms": 0.276}, {"formula": "(NH4)2S5", "space_group": "P2_1/c", "share_of_atoms": 0.061, "formation_energy_eV_per_atom": -0.3, "structure_is_from": "the Materials Project"}, {"formula": "CdS", "space_group": "P6_3mc", "share_of_atoms": 0.049, "formation_energy_eV_per_atom": -0.786, "structure_is_from": "the Materials Project"}, {"formula": "(NH4)2S", "space_group": "Fm-3m", "share_of_atoms": 0.045, "formation_energy_eV_per_atom": -0.377, "structure_is_from": "OQMD"}], "energy_above_that_mixture_meV_per_atom": 259}, "measured": ["Measured at 294 K: a = 5.810 Å, b = 8.385 Å, c = 10.284 Å, α = 84.80°, β = 81.04° and γ = 87.07° (Ding et al., Dalton transactions, 2006; COD 7006357). The relaxed volume is 5.3% smaller. In the measured cell, the relaxed fractional coordinates put every atom but H within 0.17 Å of its measured place, and every H within 0.24 Å. A measured place of H is often rough, above all where it was found with X-rays, which hardly see H and put it too near the atom that it is bonded to.", "Measured: volume 12.01 Å³/atom (294 K, diffraction)."], "structure": {"cell": {"a": 5.705, "b": 8.156, "c": 10.17, "alpha": 86.59, "beta": 80.99, "gamma": 90.79}, "sites": [["Cd", "1a", 0, 0, 0], ["C", "2i", 0.0106, 0.596, 0.6704], ["C", "2i", 0.0628, 0.3509, 0.8174], ["C", "2i", 0.0883, 0.2013, 0.4866], ["C", "2i", 0.1413, 0.7881, 0.4447], ["C", "2i", 0.158, 0.3003, 0.3714], ["C", "2i", 0.2408, 0.5034, 0.1134], ["C", "2i", 0.2921, 0.6766, 0.4944], ["C", "2i", 0.4615, 0.0542, 0.1632], ["N", "2i", 0.0519, 0.723, 0.0733], ["N", "2i", 0.0503, 0.5097, 0.213], ["N", "2i", 0.2293, 0.5816, 0.6064], ["N", "2i", 0.2447, 0.6303, 0.0282], ["N", "2i", 0.2895, 0.0722, 0.1149], ["H", "2i", 0.2015, 0.8633, 0.3539], ["H", "2i", 0.2137, 0.1183, 0.5232], ["H", "2i", 0.2205, 0.3087, 0.7579], ["H", "2i", 0.338, 0.2997, 0.3186], ["H", "2i", 0.3665, 0.4051, 0.1051], ["H", "2i", 0.4709, 0.66, 0.4427], ["S", "2i", 0.3023, 0.9634, 0.7658]], "relaxed_in": "r²SCAN+rVV10", "before_relaxation": {"source": "a measured one from the Crystallography Open Database", "space_group": "P-1", "cell": {"a": 5.81, "b": 8.385, "c": 10.284, "alpha": 84.8, "beta": 81.04, "gamma": 87.07}, "sites": [["Cd", "1a", 0, 0, 0], ["C", "2i", 0.006, 0.5941, 0.6715], ["C", "2i", 0.0596, 0.3496, 0.8212], ["C", "2i", 0.0874, 0.2009, 0.4851], ["C", "2i", 0.1371, 0.7821, 0.4496], ["C", "2i", 0.1581, 0.2972, 0.3713], ["C", "2i", 0.2458, 0.5079, 0.1182], ["C", "2i", 0.2854, 0.6701, 0.5006], ["C", "2i", 0.4556, 0.0463, 0.1612], ["N", "2i", 0.0533, 0.727, 0.0744], ["N", "2i", 0.0543, 0.5124, 0.2132], ["N", "2i", 0.2234, 0.5758, 0.6118], ["N", "2i", 0.2509, 0.6324, 0.0345], ["N", "2i", 0.283, 0.0526, 0.1175], ["H", "2i", 0.1868, 0.8456, 0.3723], ["H", "2i", 0.1909, 0.1248, 0.5176], ["H", "2i", 0.2012, 0.3138, 0.7759], ["H", "2i", 0.309, 0.2892, 0.3257], ["H", "2i", 0.359, 0.4252, 0.1142], ["H", "2i", 0.4366, 0.6587, 0.4561], ["S", "2i", 0.304, 0.9582, 0.7732]]}}, "notes_on_the_results": {"notes": ["DFT reaches this structure both by itself and after a learned potential has taken the relaxation's first steps. No distortion of lower symmetry was looked for, except any that an order of spins or orbitals brings, so the crystal may be unstable against one.", "Its volume ends 5% smaller than in the measured structure from which it began. The calculation leaves out thermal and zero-point expansion.", "The strongest bonds, judged by their lengths, form chains, and the shortest contact between those is N–H at 2.44 Å. Between atoms other than H it is C–N at 3.29 Å.", "No moments survive from a start with parallel spins.", "The band gap is indirect, from the zone-boundary point k = (0.5, 0, 0.5) to Γ. The least direct gap lies at Γ. Here k is in the reciprocal axes of the conventional cell."]}, "run_times": {"relaxation_and_ground_state": ["The learned potential PET-MAD, first guess at the structure, which DFT may not use (41 atoms): 28 s on 4 vCPUs (AMD EPYC).", "r²SCAN+rVV10 single point, 2 runs (41 atoms, 24 k-points, spin-polarised): 13 to 16 s each on 16 vCPUs (AMD EPYC).", "r²SCAN+rVV10 relaxation, 5 runs (41 atoms): from 11 s (24 k-points, 2 steps) to 38 s (24 k-points, 14 steps) on 16 vCPUs (AMD EPYC), summing to 2.0 min.", "r²SCAN+rVV10 single point with band energies, 2 runs (41 atoms, 24 k-points): 11 s (bands at 23 k-points) and 17 s (bands at 69 k-points) on 16 vCPUs (AMD EPYC).", "Together these used 49 vCPU-minutes."]}}